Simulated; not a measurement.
{"formula": "PtGaF6", "space_group": "P-1", "property": "relaxed structure and formation energy", "method": {"name": "r²SCAN", "program": "our DFT code", "known_error": "On oxides and halides in our tests, it missed measured formation enthalpies by 0.07 eV per atom and volumes by 1% on average. Its competing phases and elements may have used any of our builds. Put on one zero, their energies agreed within 0.13 meV per atom in nine of ten, but about one magnetic run in fifty ended in another state."}, "notes": ["A learned potential took the relaxation's first steps, and DFT finished it. No distortion of lower symmetry was looked for, except any that an order of spins or orbitals brings, so the crystal may be unstable against one.", "The values with spin–orbit coupling rest on a further run, with no atom moved and the spins started along c. All the others leave it out. In our tests on six compounds, our DFT code and VASP differed by 0.01 eV per atom on average in the coupling's effect on the formation energy.", "The hull is built from a list of measured and predicted phases of these elements, in the same method. Most of those were relaxed by a learned potential and then loosely by DFT, which in a few left the potential's cell as it was.", "In our tests the cohesive energies of 22 transition metals missed by 0.4 eV per atom on average, and a compound carries its elements' errors in proportion.", "A label such as F1 counts that element's sites, in the structure's order.", "The formation energy is relative to fcc Pt, α-Ga and F₂ molecules.", "Our list of phases has no other structure of this formula, so none was compared.", "Its gap is called direct or indirect in the zone of the magnetic cell, which is twice as large as the crystal's primitive cell and folds its bands.", "With spin–orbit coupling a gap in r²SCAN is usually too narrow, so it needn't be nearer the real one than the gap without.", "The magnetic orders were compared without spin–orbit coupling, which is strong on Pt, and can change which is lowest.", "r²SCAN can choose the wrong magnetic order, or give one to a crystal that really has none."], "caution": "Some of these results are doubtful; see the notes after them.", "values": {"formation_energy_eV_per_atom": -2.072, "energy_above_hull_meV_per_atom": 54, "cohesive_energy_eV_per_atom": 3.8, "band_gap_eV": 1.66, "gap_is_direct": false, "least_direct_gap_eV": 1.67, "density_g_per_cm3": 6.38, "volume_Å3_per_atom": 12.33, "magnetic_order": "antiferromagnetic", "kind_of_order_is_decided_in_this_method": true, "net_moment_μB_per_formula_unit": 0.0, "formation_energy_with_spin_orbit_eV_per_atom": -2.083, "band_gap_with_spin_orbit_eV": 1.54, "dimensions_of_bonding": 3, "is_polar": false, "nearest_neighbours_Å": {"Ga–F": 1.82, "Pt–F": 1.98}, "neighbours": {"Pt": "6 F (4 at 1.98 and 2 at 2.26 Å)", "Ga": "6 F (2 at 1.82 and 4 at 1.94 Å) [GaF₆ octahedron]", "F1": "1 Ga at 1.94 Å and 1 Pt at 1.98 Å (Ga–F–Pt 136°)", "F2": "1 Ga at 1.94 Å and 1 Pt at 1.98 Å (Ga–F–Pt 134°)", "F3": "1 Ga at 1.82 Å and 1 Pt at 2.26 Å (Ga–F–Pt 136°)"}, "shortest_distances_of_other_pairs_Å": {"Pt–Ga": 3.61}, "lowest_mixture_of_other_formulas": [{"formula": "GaF3", "space_group": "R-3c", "share_of_atoms": 0.5, "formation_energy_eV_per_atom": -2.903, "structure_is_from": "the Materials Project"}, {"formula": "PtF4", "space_group": "Fdd2", "share_of_atoms": 0.469, "formation_energy_eV_per_atom": -1.44, "structure_is_from": "the Materials Project"}, {"formula": "Pt", "share_of_atoms": 0.031}], "energy_above_that_mixture_meV_per_atom": 54}, "structure": {"cell": {"a": 4.914, "b": 4.977, "c": 5.329, "alpha": 63.29, "beta": 89.6, "gamma": 61.48}, "sites": [["Pt", "1a", 0, 0, 0], ["Ga", "1f", 0.5, 0, 0.5], ["F", "2i", 0.1113, 0.1487, 0.2511], ["F", "2i", 0.2488, 0.1578, 0.7414], ["F", "2i", 0.4323, 0.4422, 0.2762]], "relaxed_in": "r²SCAN", "before_relaxation": {"source": "a calculated one from the Alexandria database", "space_group": "P-1", "cell": {"a": 5.055, "b": 5.11, "c": 5.425, "alpha": 62.7, "beta": 89.69, "gamma": 61.62}, "sites": [["Pt", "1a", 0, 0, 0], ["Ga", "1f", 0.5, 0, 0.5], ["F", "2i", 0.1161, 0.1417, 0.2507], ["F", "2i", 0.249, 0.1499, 0.7423], ["F", "2i", 0.4219, 0.4448, 0.2757]]}}, "notes_on_the_results": {"notes": ["The lowest orders that were compared lie within 1 meV per magnetic atom of each other, so in this method the crystal would order only below about 10 K, if at all, unless other pairs of spins couple more strongly.", "Through its 6 F, Pt shares corners with 6 Ga. Through its 6 F, Ga shares corners with 6 Pt.", "Without a U, the gap in r²SCAN of a compound with moments on an open d shell can be several times too narrow."]}, "run_times": {"relaxation_and_ground_state": ["The learned potential PET-MAD, first guess at the structure, which DFT may not use (8 atoms): 20 s on 4 vCPUs (AMD EPYC).", "Our DFT code, r²SCAN single point, 4 runs (8 atoms): from 6 s (100 k-points, light settings) to 12 s (100 k-points, spin-polarised) on 4 vCPUs (AMD EPYC), summing to 39 s.", "Our DFT code, r²SCAN single point, 8 runs (16 atoms, spin-polarised): from 6 s (48 k-points, light settings) to 16 s (192 k-points) on 16 vCPUs (AMD EPYC), summing to 61 s.", "Our DFT code, r²SCAN relaxation, 4 runs (8 atoms, spin-polarised): from 11 s (100 k-points, 8 steps) to 15 s (448 k-points, 2 steps) on 16 vCPUs (AMD EPYC), summing to 54 s.", "Our DFT code, r²SCAN single point with band energies, 4 runs (16 atoms, spin-polarised): from 7 s (32 k-points, bands at 14 k-points) to 31 s (192 k-points, bands at 195 k-points) on 16 vCPUs (AMD EPYC), summing to 70 s.", "Our DFT code, r²SCAN+SOC single point with band energies, 2 runs (16 atoms, 32 k-points): 17 s (bands at 14 k-points) and 20 s (with a search for the band edges over many further k-points) on 16 vCPUs (AMD EPYC).", "Together these used 63 vCPU-minutes."]}}